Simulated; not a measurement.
{"formula": "NiPt", "space_group": "P2", "property": "magnetic ground state among collinear orders", "method": {"name": "r²SCAN", "program": "dft", "known_error": "On metals of V to Ni other than oxides and halides in our tests, it told rightly whether a magnet has a net moment or is an antiferromagnet in 82 of 96, made strong magnets' net moments 14% too large on average, and gave moments to 13 of 22 that have no magnetic order. Its competing phases and elements may have used any of our builds. Put on one zero, their energies agreed within 0.13 meV per atom in nine of ten, but about one magnetic run in fifty ended in another state."}, "notes": ["The moments are spins alone, and a site's is that within a sphere whose radius is about 0.4 of its atom's shortest bond.", "A label such as Ni1 counts that element's sites, in the structure's order.", "The values with spin–orbit coupling rest on a further run, with no atom moved and the spins started along c. All the others leave it out.", "Moments that are too large can reverse the polarisation's sign, as they do in iron.", "In our tests r²SCAN made most magnetic metals' net moments too large, a few by over half. A weak moment can be several times too large, and even a large one may not be real."], "caution": "Some of these results are doubtful; see the notes after them.", "structure": {"cell": {"a": 4.589, "b": 7.997, "c": 4.618, "beta": 109.84}, "sites": [["Ni", "1a", 0, 0, 0], ["Ni", "1a", 0, 0.312, 0], ["Ni", "1b", 0, 0.153, 0.5], ["Ni", "1b", 0, 0.8289, 0.5], ["Ni", "1c", 0.5, 0.1555, 0], ["Ni", "1d", 0.5, 0.6605, 0.5], ["Pt", "1a", 0, 0.6657, 0], ["Pt", "1b", 0, 0.4897, 0.5], ["Pt", "1c", 0.5, 0.4845, 0], ["Pt", "1c", 0.5, 0.8325, 0], ["Pt", "1d", 0.5, 0.3136, 0.5], ["Pt", "1d", 0.5, 0.9887, 0.5]], "relaxed_in": "r²SCAN", "starting_structure": "a calculated one from the Alexandria database"}, "values": {"magnetic_order": "ferromagnetic", "kind_of_order_is_decided_in_this_method": true, "net_moment_μB_per_formula_unit": 1.21, "magnetisation_T": 0.53, "site_moments_μB": {"Ni1": 0.99, "Ni2": 0.99, "Ni3": 0.98, "Ni4": 1.02, "Ni5": 0.87, "Ni6": 0.88, "Pt1": 0.34, "Pt2": 0.34, "Pt3": 0.32, "Pt4": 0.34, "Pt5": 0.36, "Pt6": 0.36}, "spin_polarisation_at_fermi_level_percent": -61, "with_spin_orbit": {"sizes_of_spin_moments_μB": {"Ni": {"from": 0.84, "to": 0.99}, "Pt": 0.32}, "net_spin_moment_μB_per_formula_unit": 1.16}, "without_it_on_the_same_k_points": {"sizes_of_spin_moments_μB": {"Ni": {"from": 0.87, "to": 1.02}, "Pt": 0.34}, "net_spin_moment_μB_per_formula_unit": 1.2}, "list_of_orders": [{"order": "parallel spins", "energy_meV_per_magnetic_atom": 0}, {"order": "spins opposed in all of the Ni6–Pt5 pairs at 2.77 Å (0.3 μB on Pt)", "energy_meV_per_magnetic_atom": 27}, {"order": "no moments", "energy_meV_per_magnetic_atom": 173}]}, "measured": ["Measured on Ni0.5Pt0.5 (alloy, Fm-3m): saturation moment per atom 0.22 μB (average moment per atom).", "Measured on NiPt (disordered, Fm-3m): saturation moment per atom 0.25 μB (disordered, vibrating sample magnetometer)."], "ground_state": {"method": "r²SCAN", "program": "dft", "energy_above_hull_meV_per_atom": 68}, "notes_on_the_results": {"notes": ["By their coarse meshes of k-points, the list's energies can be several meV off.", "The polarisation is averaged over about 0.1 eV, and is negative since it favours the minority spin.", "The crystal lies 68 meV per atom above another structure of this formula, one from the Materials Project in space group P4/mmm.", "This is the lowest state found from 15 collinear starts. The list's distances and energies, per Ni, are from rougher runs with fewer k-points, on the structure relaxed from parallel spins. With the two compared states relaxed and with the full k-points, the best other state lies 25 meV per Ni higher."]}}